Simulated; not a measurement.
{"material": "amorphous SiO₂/largely crystalline HfO₂ with an oxide layer of 75% Sn and 25% Mo", "family": "dipole layers between amorphous silica and largely crystalline hafnia", "design": {"dopant": "Sn", "codopant": "Mo", "share": 25}, "added_cations_1e14_per_cm2": {"Mo": 1.81, "Sn": 5.44}, "method": "Learned potentials made this structure. NEP89 quenched the two films, and PET-MAD relaxed them, and then, with every mass set to 25 u, melted the middle of the stack at 5000 K, held it at 3200 K for 4.5 ps, cooled it to 1400 K in 9 ps and then to 100 K, and relaxed it. r²SCAN at 500 eV (PAW, Γ point, dipole correction) then relaxed it for up to 12 steps, towards 0.12 eV/Å. Atoms tagged 0 stayed where the potentials put them, and those tagged 2 moved as one body. The undoped stacks' and crystalline oxides' values were calculated beforehand in the DFT code, with the same PAW files. A threshold shift is the vacuum step of a blank, which is the same stack with a layer of HfO₂, less this stack's.", "check_against_measurements": "This method missed its check: for six elements, differences between mean shifts were 0.32 V off, where 0.25 was allowed and predicting no change gives 0.44. That supports a large change's direction, and not its size. The other quantities are unchecked. No measured shift was compared for Mo. No measured shift was compared for Sn.", "limits": "There is no silicon channel, gate metal or fixed charge, and the layer was put at the interface by hand. The potentials have no explicit long-range electrostatics. PET-MAD's energies favour large dipoles more than r²SCAN's do, so it probably exaggerates differences between layers. The slab's free faces can set its gap. The melt's height is fixed by an assumed volume for each oxide, which the added thickness mostly repeats.", "note": "This is one small glass. Its step scatters from glass to glass by 0.6 to 1.2 V, depending on the layer, so only the mean of many is a prediction. A state's shares are as the DFT code divides it among the atoms, and another division would give other shares.", "zero_of_the_shifts": "The blank only adds HfO₂ to HfO₂, which should shift nothing, yet its vacuum step lies 0.26 ± 0.05 V from that of the stack with no layer, for an unknown cause. So the zero of these shifts is unsure by about that much, and those from the blank were mostly more negative than the measured ones. This layer's mean shift is negative from the blank and positive from the stack with no layer, so the calculation doesn't show which way it moves a threshold.", "threshold_shift_of_all_cells_V": {"mean": -0.128, "standard_error": 0.074, "cells": 120, "mean_from_the_stack_with_no_layer": 0.146}, "r2SCAN": {"vacuum_step_hafnia_less_silica_eV": -1.74, "slab_gap_eV": 3.052, "highest_filled_state_shares": {"Si": 0.01, "O": 0.97, "Hf": 0.01, "Sn": 0.01, "Mo": 0.0}, "lowest_empty_state_shares": {"Si": 0.0, "O": 0.43, "Hf": 0.03, "Sn": 0.06, "Mo": 0.47}, "threshold_shift_V": -0.661, "largest_force_left_eV_per_angstrom": 0.054, "dopants": {"Mo": {"effective_coordination_number": 3.86, "oxygen_bond_angstrom": 1.8, "share_of_its_oxygens_on_Si": 0.0, "share_of_its_oxygens_on_Hf": 0.67}, "Sn": {"effective_coordination_number": 4.93, "oxygen_bond_angstrom": 2.033, "share_of_its_oxygens_on_Si": 0.37, "share_of_its_oxygens_on_Hf": 0.63}}, "Si_O_Si_bridges": 41, "oxygens_on_one_Si": 14, "O_O_bonds": 0}, "structure_from_the_learned_potentials": {"cell_angstrom": [10.5, 10.5, 30.0], "elements": "Si O O O O O Si Si Si O O Si O O O O Si O Si O O Si Si O O O Si O O Si O O Si Si O Si O Si O O Si Si Si O O O O O Si O O O O O O O O O Si O O O Si O Si O Si O O O Si O Hf Hf Hf O O O O O O O O O O O O Hf Hf Hf O O Hf Hf Hf O Hf Hf O Hf Hf O O O O O Hf O O O Hf Hf O Hf O O O Hf O Hf O O O O O O O O Hf O O O O O O Hf Hf Hf O Hf O O O O Sn O O O Sn O Sn O O O Sn O O O Mo O O Mo O Sn Sn O O O O O", "tags": "11100010111010010101100000010100011110001100100101010010101101101001010122221122211221111112112221212121112211112111221221111222221221212221112211111111111111111111111111", "positions_angstrom": [[9.193, 5.977, 11.419], [9.012, 5.331, 9.952], [4.339, 0.257, 9.874], [1.648, 9.165, 5.743], [3.771, 7.743, 5.365], [7.476, 1.032, 6.006], [3.034, 9.419, 13.505], [8.667, 5.42, 8.419], [5.386, 7.835, 12.627], [2.441, 1.675, 11.705], [9.221, 7.333, 17.07], [5.131, 8.196, 6.152], [9.169, 8.784, 14.056], [7.151, 5.95, 8.3], [3.136, 3.356, 7.309], [6.876, 7.834, 13.208], [9.757, 3.975, 6.397], [7.897, 5.374, 12.18], [4.71, 3.02, 7.281], [5.303, 6.951, 15.897], [1.727, 4.352, 9.504], [0.182, 9.459, 6.359], [2.316, 7.725, 6.062], [6.136, 0.165, 8.028], [9.752, 8.157, 6.022], [8.655, 4.036, 7.586], [6.038, 0.501, 6.469], [3.016, 9.665, 11.878], [9.465, 2.635, 5.592], [1.284, 4.435, 11.091], [4.958, 1.707, 6.343], [1.26, 6.576, 5.642], [10.224, 6.617, 6.207], [4.054, 9.354, 10.675], [1.584, 8.984, 13.93], [5.585, 1.14, 9.254], [5.439, 8.846, 11.345], [5.891, 5.716, 7.311], [1.317, 1.88, 8.61], [0.708, 3.971, 7.114], [7.076, 0.845, 11.902], [4.088, 5.102, 12.611], [0.189, 0.71, 8.769], [9.818, 6.382, 7.778], [5.639, 0.9, 12.639], [0.458, 9.828, 7.935], [9.933, 0.17, 5.643], [6.774, 1.259, 10.348], [9.016, 1.282, 6.36], [0.407, 3.086, 11.391], [6.062, 6.858, 6.137], [0.18, 0.565, 10.376], [9.345, 1.273, 7.98], [4.539, 5.926, 8.202], [3.506, 8.018, 9.907], [2.402, 7.455, 7.672], [9.028, 7.582, 11.641], [9.585, 5.311, 5.469], [0.836, 1.512, 11.561], [2.721, 4.621, 11.867], [4.741, 8.423, 7.723], [3.429, 0.363, 14.243], [9.038, 8.933, 17.52], [5.104, 2.772, 8.825], [8.287, 8.543, 12.756], [5.697, 9.625, 5.646], [1.774, 3.389, 8.179], [0.285, 5.602, 11.647], [5.662, 4.224, 6.711], [4.88, 6.393, 12.037], [3.788, 7.325, 8.479], [7.925, 9.994, 12.07], [4.411, 4.446, 24.195], [7.911, 9.699, 24.213], [6.161, 1.782, 23.098], [7.911, 0.667, 22.82], [4.004, 4.548, 19.527], [1.41, 2.672, 18.8], [6.163, 8.405, 24.582], [4.412, 3.194, 22.61], [7.915, 8.448, 22.628], [3.576, 10.03, 20.075], [5.994, 4.494, 17.429], [6.159, 5.594, 24.627], [6.158, 0.348, 24.634], [9.028, 3.951, 14.048], [4.46, 1.576, 18.913], [2.313, 4.559, 18.242], [4.496, 8.474, 20.516], [5.745, 5.583, 19.05], [6.224, 1.782, 21.03], [4.411, 0.666, 22.813], [0.665, 3.362, 20.512], [4.513, 4.61, 15.814], [4.411, 9.701, 24.21], [0.911, 0.668, 22.814], [0.911, 4.448, 24.2], [7.887, 2.822, 20.372], [4.414, 8.446, 22.626], [7.303, 2.908, 16.624], [7.91, 4.446, 24.198], [4.612, 7.357, 18.8], [2.661, 0.351, 24.631], [6.372, 4.208, 20.341], [6.378, 3.9, 14.994], [3.345, 3.293, 16.923], [2.663, 7.036, 23.107], [9.658, 3.154, 24.573], [9.633, 1.992, 20.989], [1.025, 7.548, 18.791], [4.595, 2.878, 20.476], [3.754, 1.414, 16.131], [9.664, 8.407, 24.583], [2.457, 0.863, 19.129], [8.723, 4.405, 16.783], [1.048, 9.96, 20.078], [7.912, 5.922, 22.815], [9.66, 1.785, 23.102], [8.44, 1.708, 15.582], [9.663, 7.038, 23.108], [2.663, 5.595, 24.628], [2.399, 0.544, 17.225], [3.469, 5.824, 17.147], [6.314, 9.504, 19.883], [2.65, 2.164, 20.944], [2.662, 3.155, 24.566], [0.907, 3.194, 22.616], [9.662, 0.35, 24.635], [2.661, 1.784, 23.096], [7.911, 3.195, 22.613], [1.422, 5.052, 19.994], [9.661, 5.595, 24.628], [0.913, 5.919, 22.814], [0.752, 3.012, 15.018], [0.912, 8.445, 22.626], [3.993, 1.915, 12.89], [0.911, 9.701, 24.209], [6.162, 7.037, 23.106], [6.16, 3.153, 24.567], [10.346, 4.695, 15.452], [6.138, 7.15, 21.001], [0.584, 5.164, 17.354], [4.413, 5.92, 22.809], [2.661, 8.407, 24.58], [6.194, 0.25, 18.207], [7.935, 2.081, 12.607], [0.159, 0.908, 12.904], [3.803, 5.396, 14.152], [9.712, 2.032, 14.155], [4.292, 8.395, 13.705], [9.316, 5.676, 18.253], [3.942, 2.807, 14.631], [0.372, 6.399, 14.721], [9.731, 7.357, 20.972], [7.174, 3.891, 13.175], [7.601, 9.622, 17.294], [5.133, 3.78, 12.41], [10.264, 9.547, 16.618], [4.168, 7.799, 16.907], [5.725, 1.458, 16.567], [2.556, 7.595, 20.942], [0.863, 8.232, 20.328], [2.629, 8.11, 16.209], [7.832, 8.148, 20.349], [0.238, 8.287, 15.152], [9.33, 4.221, 19.694], [9.244, 9.018, 19.174], [7.65, 6.493, 19.072], [4.774, 9.516, 17.222], [7.444, 1.96, 18.548]]}, "structure_after_r2SCAN": {"cell_angstrom": [10.5, 10.5, 30.0], "elements": "Si O O O O O Si Si Si O O Si O O O O Si O Si O O Si Si O O O Si O O Si O O Si Si O Si O Si O O Si Si Si O O O O O Si O O O O O O O O O Si O O O Si O Si O Si O O O Si O Hf Hf Hf O O O O O O O O O O O O Hf Hf Hf O O Hf Hf Hf O Hf Hf O Hf Hf O O O O O Hf O O O Hf Hf O Hf O O O Hf O Hf O O O O O O O O Hf O O O O O O Hf Hf Hf O Hf O O O O Sn O O O Sn O Sn O O O Sn O O O Mo O O Mo O Sn Sn O O O O O", "tags": "11100010111010010101100000010100011110001100100101010010101101101001010122221122211221111112112221212121112211112111221221111222221221212221112211111111111111111111111111", "positions_angstrom": [[9.185, 5.809, 11.442], [9.002, 5.244, 9.948], [4.425, 0.166, 9.942], [1.648, 9.165, 5.743], [3.771, 7.743, 5.365], [7.476, 1.032, 6.006], [3.112, 9.122, 13.532], [8.667, 5.42, 8.419], [5.479, 7.59, 12.644], [2.471, 1.555, 11.76], [9.099, 6.606, 17.241], [5.131, 8.196, 6.152], [9.308, 8.584, 14.046], [7.151, 5.95, 8.3], [3.136, 3.356, 7.309], [6.949, 7.687, 13.273], [9.757, 3.975, 6.397], [7.923, 5.141, 12.22], [4.71, 3.02, 7.281], [5.233, 6.367, 15.999], [1.73, 4.331, 9.511], [0.182, 9.459, 6.359], [2.316, 7.725, 6.062], [6.136, 0.165, 8.028], [9.752, 8.157, 6.022], [8.655, 4.036, 7.586], [6.038, 0.501, 6.469], [3.168, 9.577, 11.955], [9.465, 2.635, 5.592], [1.312, 4.356, 11.101], [4.958, 1.707, 6.343], [1.26, 6.576, 5.642], [10.224, 6.617, 6.207], [4.158, 9.242, 10.714], [1.66, 8.626, 13.883], [5.607, 1.119, 9.274], [5.503, 8.589, 11.346], [5.891, 5.716, 7.311], [1.317, 1.88, 8.61], [0.708, 3.971, 7.114], [7.12, 0.675, 11.905], [4.119, 4.843, 12.665], [0.189, 0.71, 8.769], [9.818, 6.382, 7.778], [5.696, 0.636, 12.659], [0.458, 9.828, 7.935], [9.933, 0.17, 5.643], [6.802, 1.182, 10.374], [9.016, 1.282, 6.36], [0.459, 2.994, 11.401], [6.062, 6.858, 6.137], [0.209, 0.515, 10.371], [9.345, 1.273, 7.98], [4.539, 5.926, 8.202], [3.507, 7.978, 9.922], [2.402, 7.455, 7.672], [9.008, 7.409, 11.648], [9.585, 5.311, 5.469], [0.869, 1.424, 11.578], [2.754, 4.545, 11.846], [4.741, 8.423, 7.723], [3.459, 0.017, 14.335], [8.992, 8.21, 17.63], [5.104, 2.772, 8.825], [8.353, 8.389, 12.783], [5.697, 9.625, 5.646], [1.774, 3.389, 8.179], [0.284, 5.484, 11.67], [5.662, 4.224, 6.711], [5.022, 6.099, 12.157], [3.788, 7.325, 8.479], [7.991, 9.836, 12.078], [4.357, 3.667, 24.287], [7.858, 8.919, 24.305], [6.107, 1.002, 23.19], [7.857, -0.113, 22.913], [3.938, 3.858, 19.65], [1.403, 1.992, 18.883], [6.109, 7.625, 24.674], [4.358, 2.414, 22.702], [7.861, 7.669, 22.72], [3.546, 9.308, 20.076], [5.888, 3.877, 17.521], [6.105, 4.814, 24.72], [6.104, -0.432, 24.726], [8.95, 3.718, 14.168], [4.412, 0.908, 18.958], [2.249, 3.925, 18.382], [4.458, 7.779, 20.609], [5.674, 4.892, 19.194], [6.165, 1.035, 21.113], [4.357, -0.114, 22.905], [0.618, 2.597, 20.611], [4.454, 4.139, 15.874], [4.357, 8.921, 24.302], [0.857, -0.112, 22.906], [0.857, 3.668, 24.292], [7.834, 2.08, 20.464], [4.36, 7.666, 22.719], [7.227, 2.345, 16.674], [7.856, 3.667, 24.291], [4.537, 6.652, 18.919], [2.607, -0.429, 24.723], [6.305, 3.459, 20.426], [6.351, 3.471, 15.062], [3.31, 2.767, 17.03], [2.609, 6.257, 23.199], [9.604, 2.375, 24.666], [9.572, 1.227, 21.08], [1.022, 6.846, 18.881], [4.544, 2.158, 20.562], [3.733, 0.958, 16.243], [9.61, 7.627, 24.676], [2.404, 0.144, 19.176], [8.641, 3.791, 16.95], [1.014, 9.237, 20.169], [7.858, 5.142, 22.907], [9.606, 1.005, 23.194], [8.384, 1.262, 15.527], [9.609, 6.258, 23.2], [2.609, 4.816, 24.72], [2.419, -0.074, 17.251], [3.319, 5.273, 17.238], [6.29, 8.804, 19.977], [2.598, 1.395, 21.025], [2.608, 2.375, 24.658], [0.853, 2.415, 22.708], [9.608, -0.43, 24.727], [2.607, 1.004, 23.189], [7.857, 2.415, 22.705], [1.351, 4.31, 20.161], [9.607, 4.815, 24.72], [0.859, 5.14, 22.906], [0.66, 2.739, 15.129], [0.858, 7.666, 22.718], [4.017, 1.571, 12.972], [0.857, 8.922, 24.301], [6.108, 6.258, 23.199], [6.106, 2.373, 24.659], [10.24, 4.389, 15.621], [6.075, 6.427, 21.101], [0.512, 4.556, 17.536], [4.359, 5.14, 22.902], [2.607, 7.628, 24.672], [6.175, -0.421, 18.274], [7.956, 1.911, 12.622], [0.198, 0.788, 12.908], [3.792, 5.004, 14.214], [9.659, 1.795, 14.175], [4.351, 8.092, 13.71], [9.249, 4.986, 18.459], [3.947, 2.406, 14.736], [0.384, 6.045, 14.855], [9.685, 6.61, 21.052], [7.15, 3.685, 13.241], [7.589, 8.974, 17.375], [5.125, 3.487, 12.473], [10.24, 8.855, 16.785], [4.064, 7.163, 17.018], [5.701, 0.824, 16.624], [2.512, 6.887, 21.039], [0.824, 7.505, 20.424], [2.583, 7.616, 16.253], [7.784, 7.446, 20.463], [0.349, 7.953, 15.144], [9.272, 3.488, 19.841], [9.189, 8.309, 19.29], [7.581, 5.776, 19.247], [4.772, 8.806, 17.401], [7.395, 1.297, 18.602]]}, "run_times": ["melt and quench of 2 cells with the learned potential PET-MAD, 64 runs (170 atoms): 3,435 to 5,877 s each on 4 vCPUs (AMD EPYC, Intel Xeon).", "r²SCAN relaxation, 128 runs (170 atoms): 149 to 1,060 s each on 16 vCPUs (AMD EPYC, Intel Xeon).", "HSE06 single point, 3 runs (170 atoms): 478 to 799 s each on 16 vCPUs (AMD EPYC, Intel Xeon)."]}